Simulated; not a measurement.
{"formula": "ZrSnO4", "space_group": "Cmmm", "property": "refractive index and optical absorption", "method": {"name": "r²SCAN by independent particles, moved to HSE06's gap, without excitons, local fields, phonons or spin–orbit coupling", "program": "dft", "known_error": "In our tests on 54 crystals with direct gaps over 1.2 eV, it missed the refractive index measured below the gap by 3% on average, while Abbe numbers were about a quarter too high, and absorption near the edge was often only half the measured."}, "notes": ["The onsets share the error of HSE06's gap. In our tests on 31 oxides and halides of Zn, Cd, Ga, In, Ge, Sn or Sb, HSE06's gap was nearly always narrower than the measured one, by 0.55 eV on average.", "The remaining notes are on the crystal's structure and ground state.", "The gap in r²SCAN is typically 20 to 30% too narrow, by our tests."], "caution": "The crystal's structure or ground state is in some doubt; see the notes after the results.", "values": {"refractive_index_at_long_wavelengths": 1.99, "electronic_permittivity": 3.97, "refractive_index_at_589_nm": 2.03, "refractive_index_at_589_nm_by_polarisation": {"along a": 1.98, "along b": 2.0, "along c": 2.1}, "birefringence_at_long_wavelengths": 0.116, "birefringence_at_589_nm": 0.12, "abbe_number": 38, "onset_of_direct_absorption_at_1_per_μm_eV": 4.61, "onset_above_band_gap_eV": 0.71, "onset_of_direct_absorption_at_10_per_μm_eV": 6.28, "direct_absorption_at_589_nm_per_μm": 0, "efficiency_of_an_ideal_solar_cell_0.5_μm_thick_by_direct_absorption_percent": 0.0}, "structure": {"cell": {"a": 6.798, "b": 6.866, "c": 3.218}, "sites": [["Zr", "2a", 0, 0, 0], ["Sn", "2c", 0.5, 0, 0.5], ["O", "4h", 0.1965, 0, 0.5], ["O", "4i", 0, 0.3075, 0]], "relaxed_in": "r²SCAN", "starting_structure": "a calculated one from the Alexandria database"}, "ground_state": {"method": "r²SCAN", "program": "dft", "energy_above_hull_meV_per_atom": 41, "magnetic_order": "none"}, "notes_on_the_results": {"notes": ["Every transition is moved up by 1.06 eV, which makes the least direct gap 3.90 eV, as in HSE06. That is also its band gap.", "The transition across r²SCAN's least direct gap, at Γ, is forbidden or nearly so: its Kane energy 2|p|²/m is under 0.01 eV. The first transition at that point whose mean Kane energy is 1 eV or more lies 0.69 eV higher.", "Direct absorption that is under 1 per μm, but can still matter in a thick piece, begins at the least direct gap of 3.90 eV.", "Some polarisation reaches 1 per μm at 4.59 eV, and at 5.62 eV all of them do, a spread of 1.03 eV. By axis, it is first reached at 4.59 eV along a, 4.60 eV along b and 5.62 eV along c.", "Up to 11 eV, the mean ε₂, smoothed, has a peak of 7.6 at 7.4 eV.", "The remaining notes are on the crystal's structure and ground state.", "Learned potentials relaxed some other structures of this formula and put them higher, and DFT didn't calculate them, so one may still be lower."]}, "run_times": {"this_property": ["HSE06 single point (6 atoms, 128 k-points): 8 s on 16 vCPUs (AMD EPYC).", "r²SCAN single point with independent-particle optics, 2 runs (6 atoms, 192 k-points): 10 s (1 k-point for the optics, 15 empty bands) and 57 s (23 empty bands) on 4 vCPUs.", "Together these used 6.6 vCPU-minutes."]}}